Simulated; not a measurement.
{"step": "Zn–O + H₂ → Zn–H + H–O", "site": "one of the stack's own Zn–O bonds", "place": "1.9 Å into the amorphous InGaZn₄O₇ from interface 2, amorphous InGaZn₄O₇ over amorphous HfO₂", "stack": "amorphous HfO₂ on amorphous InGaZn₄O₇", "series": ["the reactions of one bond (at Zn30–O126, one of the stack's own Zn–O bonds) in a stack of amorphous HfO₂ on amorphous InGaZn₄O₇, by the reagent", "the step X–Y + H₂ → X–H + H–Y (X and Y are the bond's own atoms), at the bonds of one interface in a stack of amorphous HfO₂ on amorphous InGaZn₄O₇, at interface 2, amorphous InGaZn₄O₇ over amorphous HfO₂"], "model": "The clean cell has 263 atoms and is 11.0 × 11.0 Å in the plane. It repeats 14 Å of amorphous InGaZn₄O₇ and 12 Å of amorphous HfO₂, with no vacuum. The periodic stack has 14 Å of amorphous InGaZn₄O₇ and 12 Å of amorphous HfO₂, with two abrupt interfaces and no hydrogen. Both glasses were melted and quenched together, with walls to keep their cations from mixing, on the learned potential NEP89, and then annealed on the learned potential PET-MAD, while a restraint kept the layers from polarising along the normal. This one was chosen from 10 that r²SCAN relaxed, by their energies, gaps, built-in fields and odd coordinations. r²SCAN aged it by keeping whichever of 560 local disturbances lowered it, and relaxed its atoms and its period at a fixed area. It is one model of many possible local structures.", "method": "Plane-wave PAW DFT in our DFT code, with waves that fade out about a cutoff of 510 eV and end at 561, the one k-point (¼, ¼, ¼) and 0.01 eV of Gaussian smearing. A model of springs sketched routes for this step, with its possible partners and the sides from which they meet. PET-MAD and another learned potential followed those, and proposed 2 routes. The meta-GGA r²SCAN took a single point at each one's top, and relaxed the ends of each, with all atoms free in a fixed lattice. It ran a climbing-image nudged elastic band of five inner images on 1 of them. The screened hybrid HSE06 then relaxed that route's ends and band again. The values in the double range-separated hybrid HISS are single points on HSE06's structures. The values in r²SCAN+rVV10 and the GGA RPBE are single points on r²SCAN's structures. The periodic images of each stage's fitted dipole are removed by this study's own model of layered dielectrics. Every functional's start, top and end were solved with a search for lower electronic states. This is one step at one site of one model, and another mechanism can be lower. The energies have no vibrations, tunnelling or temperature.", "known_errors": "Against 10 measured activation energies of H₂'s reaction with dangling bonds and of the H's loss, with zero-point terms, HSE06 was 0.35 eV off on average (16% of their size). That missed our marks, but beat predicting no change between like cases. The others' mean misses were: HISS 0.36 eV (17%), r²SCAN 0.39 eV (18%). At the Si and Ge of a channel, its barriers counted from H₂ in the gas were on average 0.33 eV too low (21%), and its energies to free an H atom 0.48 eV too high (18%). Some of the measured barriers count from H₂ dissolved in the oxide, which could move that first error by 0.1 eV (6%) either way. Those are all in Si, SiGe, SiC or SiO₂, and no other material's, passivant's or step's energy was checked. In 162 cases drawn at random, a wider search from another seed found a top over 0.1 eV lower in r²SCAN for 11, by up to 1.05 eV (65% of its barrier). In 124 cases, VASP's r²SCAN barrier on the same structures differed by 0.01 eV on average (0.9%).", "notes": ["In HSE06 and r²SCAN an atom over 5 Å away moves by over 0.4 Å between the ends, so the energies may include a change in the stack itself.", "The two paths differ in whether In17–O249 changes, so some of the functionals' spread may come from that."], "conventions": "The reaction energy is the end's less the start's. Each is this route's own local minimum, with the reactants or the products side by side, and their lowest form can lie well under it. Atoms keep their numbers in the clean stack, but for added ones and the site's own H, which follow those, and z runs across the layers. Each near atom is given in one periodic image, so a bond may cross the cell's edge. An IAO charge is an atom's charge in our DFT code's intrinsic atomic orbitals.", "bonds_in_HSE06": {"broken": ["In17–O249", "Zn30–O126", "O119–Hf171", "Hf147–O229", "H264–H265"], "formed": ["In17–O231", "Zn30–H264", "O94–Hf153", "O126–H265", "Hf171–O202"]}, "barrier_eV": {"HSE06": 0.72, "HISS": 0.75, "r²SCAN": 0.76, "r²SCAN+rVV10": 0.76, "RPBE": 0.78}, "reverse_barrier_eV": {"HSE06": 0.21, "HISS": 0.2, "r²SCAN": 0.16, "r²SCAN+rVV10": 0.17, "RPBE": 0.26}, "reaction_energy_eV": {"HSE06": 0.51, "HISS": 0.55, "r²SCAN": 0.6, "r²SCAN+rVV10": 0.59, "RPBE": 0.53}, "eV over the neutral site alone and H₂ in the gas": {"start": {"HSE06": 0.22, "HISS": 0.16, "r²SCAN": 0.11, "r²SCAN+rVV10": -0.02, "RPBE": 0.57}, "top": {"HSE06": 0.94, "HISS": 0.91, "r²SCAN": 0.86, "r²SCAN+rVV10": 0.74, "RPBE": 1.36}, "end": {"HSE06": 0.73, "HISS": 0.71, "r²SCAN": 0.7, "r²SCAN+rVV10": 0.57, "RPBE": 1.1}}, "agreement_of_the_functionals": {"spread_of_the_barrier": "0.06 eV, or 8% of HSE06's barrier", "all_give_the_reaction_energy_one_sign": true}, "paths": {"HSE06": {"distance_along_it_angstrom": [0.0, 1.27, 1.86, 3.09, 4.37, 5.51, 6.68], "uncorrected_energy_eV": [0.0, 0.09, 0.1, 0.23, 0.38, 0.72, 0.51], "lengths_angstrom": {"In17–O231": [3.79, 3.77, 3.78, 3.69, 3.42, 3.18, 2.29], "In17–O249": [2.2, 2.2, 2.2, 2.21, 2.19, 2.21, 2.59], "Zn30–O126": [2.14, 2.14, 2.14, 2.26, 2.96, 2.9, 2.92], "Zn30–H264": [4.17, 3.89, 3.69, 3.11, 2.74, 1.9, 1.74], "O94–Hf153": [3.1, 3.1, 3.1, 3.05, 2.98, 2.93, 2.67], "O119–Hf171": [2.7, 2.71, 2.71, 2.79, 2.93, 3.01, 3.3], "O126–H265": [4.36, 3.3, 2.95, 2.35, 2.07, 1.28, 0.99], "Hf147–O229": [2.42, 2.44, 2.44, 2.54, 2.73, 2.82, 2.95], "Hf171–O202": [3.08, 3.08, 3.08, 3.02, 2.89, 2.78, 2.27], "H264–H265": [0.76, 0.75, 0.75, 0.75, 0.75, 0.95, 1.51]}}, "r²SCAN": {"distance_along_it_angstrom": [0.0, 1.08, 2.26, 3.28, 4.52, 5.53, 6.49], "uncorrected_energy_eV": [0.0, 0.08, 0.14, 0.28, 0.42, 0.76, 0.6], "lengths_angstrom": {"In17–O231": [3.78, 3.75, 3.76, 3.65, 3.32, 3.09, 2.38], "Zn30–O126": [2.12, 2.13, 2.16, 2.35, 3.07, 2.9, 2.92], "Zn30–H264": [4.17, 3.95, 3.37, 2.98, 2.63, 1.86, 1.71], "O94–Hf153": [3.08, 3.08, 3.07, 3.03, 2.95, 2.91, 2.71], "O119–Hf171": [2.72, 2.74, 2.74, 2.81, 2.98, 3.04, 3.26], "O126–H265": [4.37, 3.47, 2.75, 2.22, 2.06, 1.27, 1.0], "Hf147–O229": [2.43, 2.44, 2.47, 2.56, 2.8, 2.86, 2.97], "Hf171–O202": [3.06, 3.05, 3.05, 2.99, 2.82, 2.71, 2.32], "H264–H265": [0.76, 0.75, 0.75, 0.75, 0.75, 0.96, 1.45]}}}, "hydrogen's_vibrations_in_r²SCAN": {"moving_atoms_with_all_others_held": ["H264", "H265"], "harmonic_modes_per_cm": {"start": [340, 352, 461, 497, 718, 4158], "top": ["573i", 593, 874, 1255, 1425, 1801], "end": [698, 732, 955, 1162, 1322, 2877], "H₂ in the gas": [4437]}, "zero_point_energy_to_add_eV": {"barrier": {"H": -0.036, "D": -0.025}, "top_over_H₂_in_the_gas": {"H": 0.09, "D": 0.07}, "reverse_barrier": {"H": -0.111, "D": -0.079}, "reaction_energy": {"H": 0.076, "D": 0.053}}}, "rates": {"about": "Estimates as (kT/h) exp(−barrier/kT), with any zero-point term above, and with no entropy or tunnelling. They are for atoms that already lie as at that end, so the supply of a reactant isn't in them. A barrier under 0.15 eV has none, nor has a path with no top between its ends, or an end that is held or that lies over a dip. The isotope ratio is from the harmonic partition functions of the modes above. An error of 0.1 eV is a factor of 18 at 125 °C, and of 6 at 400 °C.", "forward at 125 °C": {"log10_per_second": {"HSE06": 4.3, "HISS": 3.9, "r²SCAN": 3.8, "r²SCAN+rVV10": 3.8, "RPBE": 3.5}, "spread_in_decades": 0.8, "rate_over_that_with_D_for_every_moving_H": 2.3}, "forward at 400 °C": {"log10_per_second": {"HSE06": 8.0, "HISS": 7.8, "r²SCAN": 7.7, "r²SCAN+rVV10": 7.7, "RPBE": 7.6}, "spread_in_decades": 0.4, "rate_over_that_with_D_for_every_moving_H": 2.1}}, "electrons_in_HSE06": {"gap of amorphous InGaZn₄O₇, eV": 2.47, "start": {"iao_charges": {"H264": 0.03, "H265": -0.04, "Zn30": 1.5, "O126": -0.95}}, "top": {"iao_charges": {"H264": -0.34, "H265": 0.18, "Zn30": 1.49, "O126": -0.84}, "localised orbitals over the valence edge of amorphous InGaZn₄O₇": [{"eV": 0.37, "spin": "both", "filling": 1.0, "largest_shares": {"H264": 0.25, "O126": 0.22, "O134": 0.07, "H265": 0.07}}]}, "end": {"iao_charges": {"H264": -0.56, "H265": 0.34, "Zn30": 1.45, "O126": -0.78}, "localised orbitals over the valence edge of amorphous InGaZn₄O₇": [{"eV": 0.6, "spin": "both", "filling": 1.0, "largest_shares": {"H264": 0.3, "O134": 0.12, "Zn30": 0.07, "O260": 0.07}}]}}, "ends_in_HSE06": {"start": [{"atom": "H264", "bonds_angstrom": {"H265": 0.756}}, {"atom": "H265", "bonds_angstrom": {"H264": 0.756}}, {"atom": "Zn30", "bonds_angstrom": {"O134": 1.919, "O226": 1.957, "O231": 1.969, "O126": 2.136}, "bond_angles_degrees": [95.4, 96.7, 99.7, 104.7, 124.7, 139.5]}, {"atom": "O126", "bonds_angstrom": {"Ga2": 1.813, "In18": 2.058, "Zn30": 2.136}, "bond_angles_degrees": [95.5, 119.6, 139.7]}], "end": [{"atom": "H264", "bonds_angstrom": {"Zn30": 1.743}}, {"atom": "H265", "bonds_angstrom": {"O126": 0.987}}, {"atom": "Zn30", "bonds_angstrom": {"H264": 1.743, "O134": 1.919, "O226": 1.948, "O231": 1.973}, "bond_angles_degrees": [86.0, 94.8, 106.8, 109.4, 122.8, 132.0]}, {"atom": "O126", "bonds_angstrom": {"H265": 0.987, "Ga2": 1.86, "In18": 2.1}, "bond_angles_degrees": [103.4, 105.4, 135.8]}]}, "near_atoms_in_HSE06_angstrom": {"start": {"H265": [1.02, 2.99, -1.36], "H264": [1.28, 2.43, -0.93], "O126": [0.19, -0.69, 0.81], "Zn30": [-1.73, -0.33, -0.05], "Ga2": [1.68, 0.22, 1.31], "O263": [-0.32, -1.75, -1.74], "Zn27": [-0.72, 2.25, 1.24], "In18": [0.37, -2.61, 0.09], "O121": [1.27, 1.98, 1.26], "O134": [-2.23, 1.11, 1.12], "O226": [-2.47, -2.14, 0.03], "O255": [1.92, -0.02, -2.94], "Zn57": [-1.72, 2.26, -1.8], "O231": [-2.51, 0.47, -1.67], "O260": [-0.48, 1.4, -3.11], "Hf151": [0.14, -0.63, -3.41], "O249": [3.24, -0.53, 0.55], "O90": [-1.46, 3.42, -0.16], "O252": [-0.57, -3.16, 2.1], "O215": [2.35, -0.26, 3.04], "Zn54": [1.53, 1.98, -3.16], "Hf148": [-2.05, -2.95, -1.99], "O99": [3.45, 1.95, -2.33], "Zn38": [-4.3, -2.04, 0.68], "O189": [-5.0, -0.24, 0.99], "Zn58": [-0.31, 5.0, -0.36], "In17": [4.84, 0.41, -0.64], "Hf147": [3.94, 0.32, -3.56], "O120": [0.54, 4.95, -2.13], "O202": [-5.2, 0.75, -2.45], "O244": [3.31, 4.97, -0.93], "O229": [-5.26, -1.14, -4.26], "Hf153": [2.39, 0.6, -6.47], "O94": [5.12, 1.11, -5.09], "Hf171": [-4.67, 2.54, -4.91], "O119": [-4.05, 5.16, -4.69]}, "top, those over 0.1 Å from the start": {"H265": [0.0, 0.0, 0.0], "H264": [-0.43, 0.62, -0.57], "O126": [0.57, -0.77, 0.85], "Zn30": [-2.1, -0.17, -0.13], "Ga2": [1.95, 0.28, 1.34], "Zn27": [-0.6, 2.21, 1.18], "O121": [1.39, 1.99, 1.26], "O134": [-2.16, 1.11, 1.26], "O255": [1.83, 0.02, -2.85], "O231": [-2.91, 0.71, -1.63], "O260": [-0.58, 1.41, -3.1], "O249": [3.47, -0.5, 0.56], "O215": [2.5, -0.25, 3.08], "Zn54": [1.39, 2.06, -3.13], "O99": [3.24, 2.08, -2.32], "O189": [-4.81, -0.22, 0.98], "In17": [5.07, 0.39, -0.67], "Hf147": [3.74, 0.39, -3.51], "O202": [-5.38, 0.88, -2.64], "O229": [-5.12, -1.25, -4.33], "O94": [4.96, 0.94, -5.19], "Hf171": [-4.84, 2.4, -4.91], "O119": [-4.05, 5.3, -4.67]}, "end, those over 0.1 Å from the start": {"H265": [0.19, -0.16, 0.0], "H264": [-0.72, 0.81, -0.7], "O126": [0.62, -0.69, 0.71], "Zn30": [-2.1, -0.11, -0.17], "Ga2": [2.04, 0.36, 1.32], "O263": [-0.27, -1.82, -1.78], "Zn27": [-0.61, 2.2, 1.2], "O121": [1.39, 2.04, 1.23], "O134": [-2.14, 1.07, 1.34], "O226": [-2.4, -2.03, -0.02], "O255": [1.79, 0.05, -2.8], "Zn57": [-1.69, 2.23, -1.67], "O231": [-3.33, 0.64, -1.52], "O260": [-0.69, 1.37, -3.12], "O249": [3.51, -0.46, 0.56], "O252": [-0.5, -3.06, 2.07], "Zn54": [1.34, 2.07, -3.11], "O99": [3.2, 2.12, -2.35], "O189": [-4.76, -0.21, 1.0], "In17": [5.49, 0.47, -0.83], "Hf147": [3.67, 0.4, -3.52], "O202": [-5.4, 1.04, -2.96], "O229": [-5.07, -1.3, -4.37], "O94": [4.79, 0.83, -5.34], "Hf171": [-4.96, 2.25, -4.84], "O119": [-4.01, 5.4, -4.63]}}, "in_a_second_code_eV": {"about": "r²SCAN single points on the same structures, over the start and uncorrected.", "VASP 6.6.1": {"top": 0.75, "end": 0.56}, "our DFT code": {"top": 0.76, "end": 0.6}}, "run_times": ["r²SCAN relaxation in our DFT code (263 atoms): 108 s on 16 vCPUs (AMD EPYC).", "r²SCAN single point with a search for lower states in our DFT code, 4 runs (263 to 265 atoms): 173 to 290 s each on 32 vCPUs (AMD EPYC, Intel Xeon).", "searches for saddles and their ends with a learned potential, and not DFT (265 atoms): 22 s on one shared H100.", "r²SCAN single point in our DFT code, 2 runs (265 atoms): 68 to 70 s each on 16 vCPUs (AMD EPYC).", "r²SCAN relaxation of a reaction's end in our DFT code, 4 runs (265 atoms): 213 to 295 s each on 16 vCPUs (AMD EPYC, Intel Xeon).", "search of the reaction's routes with the learned potential PET-MAD (265 atoms): 707 s on 16 vCPUs (AMD EPYC).", "r²SCAN elastic band in our DFT code (265 atoms): 855 s on 32 vCPUs (AMD EPYC).", "HSE06 relaxation in our DFT code (263 atoms): 42 s on one H200.", "HSE06 single point with a search for lower states in our DFT code (263 atoms): 1,211 s on 32 vCPUs (AMD EPYC).", "HSE06 relaxation of a reaction's end in our DFT code, 2 runs (265 atoms): 19 to 27 s each on one H200.", "HSE06 elastic band in our DFT code (265 atoms): 165 s on one H200.", "HSE06 single point with a search for lower states in our DFT code, 3 runs (265 atoms): 60 to 64 s each on one H200.", "HISS single point with a search for lower states in our DFT code, 3 runs (265 atoms): 77 to 125 s each on one H200.", "HISS single point with a search for lower states in our DFT code (263 atoms): 1,617 s on 32 vCPUs (AMD EPYC).", "RPBE single point with a search for lower states in our DFT code, 4 runs (263 to 265 atoms): 98 to 126 s each on 32 vCPUs (AMD EPYC).", "r²SCAN+rVV10 single point with a search for lower states in our DFT code, 4 runs (263 to 265 atoms): 110 to 235 s each on 32 vCPUs (AMD EPYC, Intel Xeon).", "r²SCAN displacements of hydrogen in our DFT code, 3 runs (265 atoms): 572 to 1,218 s each on 16 vCPUs (AMD EPYC, Intel Xeon)."]}